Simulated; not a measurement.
{"formula": "PdPtSb4", "space_group": "P2_1/c", "property": "band gap", "method": {"name": "HSE06, without phonons or spin–orbit coupling, but for the values that name the coupling", "program": "dft", "known_error": "In our tests HSE06 closed several narrow gaps, of up to 0.3 eV, and an optical one of 0.75 eV. A zero can also be false where the real crystal has a lower symmetry."}, "structure": {"cell": {"a": 6.514, "b": 6.516, "c": 6.513, "beta": 90.2}, "sites": [["Pd", "2a", 0, 0, 0], ["Pt", "2d", 0.5, 0, 0.5], ["Sb", "4e", 0.1256, 0.1264, 0.3759], ["Sb", "4e", 0.3751, 0.6245, 0.3742]], "relaxed_in": "r²SCAN", "starting_structure": "a calculated one from the Alexandria database"}, "values": {"band_gap_eV": 0.0, "band_gap_with_spin_orbit_eV": 0.0}, "ground_state": {"method": "r²SCAN", "program": "dft", "energy_above_hull_meV_per_atom": 3, "band_gap_eV": 0.0, "band_gap_with_spin_orbit_eV": 0.0, "magnetic_order": "none"}, "notes_on_the_results": {"notes": ["The valence and conduction bands overlap, by at least 0.55 eV.", "When HSE06 is made self-consistent with spin–orbit coupling, any gap is still under 0.05 eV."]}, "run_times": {"this_property": ["HSE06 single point with band energies (12 atoms, 54 k-points, bands at 7 k-points): 28 s on 16 vCPUs (AMD EPYC).", "HSE06+SOC single point with band energies (12 atoms, 54 k-points, bands at 2 k-points): 6.2 min on 16 vCPUs (AMD EPYC).", "Together these used 1.8 vCPU-hours."]}}